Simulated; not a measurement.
{"formula": "BiTaO4", "space_group": "Pnc2", "property": "band gap", "method": {"name": "HSE06, without phonons or spin–orbit coupling, but for the values that name the coupling", "program": "dft"}, "notes": ["HSE06's band edges were sought on its k-mesh, at points where the ground state's bands lie at or near their edges, and where its own levels pointed to a narrower gap. So a place that symmetry doesn't fix is usually taken from those bands, and is only rough.", "The change that spin–orbit coupling makes to the gap is from HSE06 made self-consistent with it.", "Coordinates of k are in the reciprocal axes of the conventional cell."], "caution": "The crystal's structure or ground state is in some doubt; see the notes after the results.", "values": {"band_gap_eV": 4.49, "gap_type": "indirect", "valence_top_at": "near k = (0.28, 0.32, 0.5)", "conduction_bottom_at": "near k = (0.5, 0, 0.11)", "least_direct_gap_eV": 4.62, "least_direct_gap_at": "zone-boundary point k = (0.5, 0, 0)", "band_gap_with_spin_orbit_eV": 3.95, "least_direct_gap_with_spin_orbit_eV": 4.0}, "measured": ["Measured on TaBiO4 (P-1): band gap 3.06 eV (powder, UV-vis diffuse reflectance).", "Measured on BiTaO4 (phase not stated): band gap 2.7 eV.", "Measured on BiTaO4 (P-1): band gap 2.77 eV (powder, UV-visible diffuse reflectance)."], "structure": {"cell": {"a": 5.431, "b": 5.301, "c": 5.718}, "sites": [["Bi", "2a", 0, 0, 0], ["Ta", "2b", 0.5, 0, 0.3983], ["O", "4c", 0.2023, 0.1644, 0.3031], ["O", "4c", 0.3573, 0.742, 0.1037]], "relaxed_in": "r²SCAN", "starting_structure": "a calculated one from the Alexandria database"}, "ground_state": {"method": "r²SCAN", "program": "dft", "energy_above_hull_meV_per_atom": 61, "band_gap_eV": 3.71, "band_gap_with_spin_orbit_eV": 3.19, "magnetic_order": "none"}, "notes_on_the_results": {"notes": ["The remaining notes are on the crystal's structure and ground state.", "The crystal lies 61 meV per atom above another structure of this formula, a measured one (COD 1532721) in space group Pnna."], "on_the_method": {"known_error": "In our tests on 35 oxides of early transition metals to which it gave over 4 eV, HSE06's gap was always wider than the measured one, mostly an edge of absorption, by 1.0 eV on average."}}, "run_times": {"this_property": ["HSE06 single point with band energies, 2 runs (12 atoms, 36 k-points): 18 s (bands at 5 k-points) and 27 s (bands at 11 k-points) on 16 vCPUs (AMD EPYC).", "HSE06+SOC single point with band energies (12 atoms, 36 k-points, bands at 5 k-points): 2.8 min on 16 vCPUs (AMD EPYC).", "Together these used 57 vCPU-minutes."]}}